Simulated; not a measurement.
{"formula": "ZrPdZn", "space_group": "Cmcm", "property": "plasma frequency and Fermi velocity", "method": {"name": "r²SCAN", "program": "The DFT code and BoltzTraP2 26.3.1", "known_error": "In our tests on 28 metals, its plasma frequencies missed the measured ones by 13% in the median and were mostly too high, most of all in the magnets Fe and FeSn, at 1.7 and 2.6 times the measured."}, "notes": ["BoltzTraP2 interpolated the bands from 855 irreducible k-points. The sums over the Fermi surface are at 300 K, without spin–orbit coupling. The plasma frequency is Drude's, unscreened. All electrons are taken to have one mean free path λ, which isn't calculated. Correlations that make electrons heavier are left out."], "structure": {"cell": {"a": 4.345, "b": 9.042, "c": 5.27}, "sites": [["Zr", "4c", 0, 0.2993, 0.25], ["Pd", "4c", 0, 0.6064, 0.25], ["Zn", "4a", 0, 0, 0]], "relaxed_in": "r²SCAN", "starting_structure": "a calculated one from the Open Quantum Materials Database"}, "values": {"plasma_frequency_eV": 3.88, "rms_fermi_velocity_1e5_m_per_s": 4.02, "resistivity_times_mean_free_path_1e-16_ohm_m2": 14.6, "lowest_plasma_frequency_eV": 3.63, "highest_plasma_frequency_eV": 4.2, "resistivity_times_mean_free_path_along_best_axis_1e-16_ohm_m2": 13.3, "resistivity_times_mean_free_path_along_worst_axis_1e-16_ohm_m2": 17.2}, "ground_state": {"method": "r²SCAN", "program": "dft", "energy_above_hull_meV_per_atom": 0, "magnetic_order": "none"}, "notes_on_the_results": {"notes": ["The plasma frequency is 4.20 eV along a, 3.77 along b and 3.63 along c, with a root mean square of 3.88. On their own k-mesh, these sums have 0.61 states per eV and atom at the Fermi level.", "The resistivity times λ is 13.3 × 10⁻¹⁶ Ω m² along b, 13.8 along a and 17.2 along c, with a harmonic mean of 14.6."]}, "run_times": {"this_property": ["r²SCAN single point with band energies (6 atoms, 480 k-points, bands at 136 k-points): 17 s on 4 vCPUs (AMD EPYC).", "r²SCAN single point with band energies, 4 runs (6 atoms, 480 k-points): from 8 s (bands at 345 k-points) to 14 s (bands at 320 k-points) on 16 vCPUs (AMD EPYC), summing to 45 s.", "BoltzTraP2, band interpolation and Boltzmann transport, 3 runs (6 atoms, 5 bands): from 7 s (136 irreducible k-points) to 10 s (855 irreducible k-points) on 4 vCPUs (AMD EPYC), summing to 25 s.", "Together these used 15 vCPU-minutes."]}}